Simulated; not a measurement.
{"formula": "C30H48O", "space_group": "P1", "property": "orbital make-up of the electronic states", "method": {"name": "r²SCAN+rVV10, with Löwdin's projections of the states", "program": "our DFT code", "known_error": "In our tests on 61 crystals, our DFT code and VASP agreed within 0.05 eV on a centre and 1 point on a share nine times in ten, but another choice of orbitals often changes a share by 10 to 60% of itself, and typically moves a centre by 0.1 eV, or by 0.3 for an early metal's d and 0.7 for a metal's p."}, "notes": ["Our DFT code projects the states on free atoms' orbitals, made orthogonal by Löwdin's method, and our own script averages over energy, so counts and shares are approximate.", "A shell's centre is the mean energy of the middle 80% of its filled states, over all its element's atoms, and its marks are the means around their 10% and 90% points. Its count includes its share of the bonds, so a formally empty shell has one too.", "What a shell has below the lowest energy that is counted, as in the 2s bands of N, O and F, is left out, so its count can be short.", "Energies are from the valence-band top, and states are counted down to −12 eV. A shell may have gaps between its marks, so its centre is a mean and needn't be a level. Weight in a distant band can pull a mark far out, and the centre too.", "The shares of the highest filled and the lowest empty state are means over any states that are degenerate with them. Those within 0.3 eV can differ, since a flatter band nearby can outweigh that state.", "The rest of the states lies in shells that aren't named, such as most elements' outer s, or in no orbital, as between the atoms.", "The remaining notes are on the crystal's structure and ground state.", "In a crystal of molecules, the gap in r²SCAN+rVV10 was typically 35 to 45% narrower than by G₀W₀ in our tests."], "structure": {"cell": {"a": 6.049, "b": 7.126, "c": 14.975, "alpha": 90.55, "beta": 97.9, "gamma": 113.68}, "sites": [["C", "1a", 0, 0, 0], ["C", "1a", 0.0027, 0.0128, 0.896], ["C", "1a", -0.0022, 0.2123, 0.8566], ["C", "1a", 0.0128, 0.2214, 0.4688], ["C", "1a", 0.035, 0.8051, 0.0276], ["C", "1a", 0.0457, 0.2116, 0.7587], ["C", "1a", 0.092, 0.8009, 0.1304], ["C", "1a", 0.1392, 0.2275, 0.2087], ["C", "1a", 0.1427, 0.9348, 0.6941], ["C", "1a", 0.1799, 0.383, 0.7223], ["C", "1a", 0.2071, 0.3878, 0.0149], ["C", "1a", 0.2022, 0.3983, 0.913], ["C", "1a", 0.2081, 0.3813, 0.6248], ["C", "1a", 0.2273, 0.1906, 0.0452], ["C", "1a", 0.3101, 0.1947, 0.149], ["C", "1a", 0.3191, 0.987, 0.1663], ["C", "1a", 0.3758, 0.8503, 0.4456], ["C", "1a", 0.5656, 0.3649, 0.1765], ["C", "1a", 0.6382, 0.8776, 0.4411], ["C", "1a", 0.629, 0.7038, 0.3778], ["C", "1a", 0.737, 0.8461, 0.7423], ["C", "1a", 0.7568, 0.9843, 0.0266], ["C", "1a", 0.7529, 0.2332, 0.8568], ["C", "1a", 0.7684, 0.8633, 0.5349], ["C", "1a", 0.7821, 0.089, 0.4046], ["C", "1a", 0.8163, 0.8163, 0.8408], ["C", "1a", 0.8083, 0.3791, 0.5606], ["C", "1a", 0.823, 0.0426, 0.6036], ["C", "1a", 0.9387, 0.0104, 0.6995], ["C", "1a", 0.9635, 0.2536, 0.5644], ["H", "1a", 0.0447, 0.3979, 0.0349], ["H", "1a", 0.0713, 0.785, 0.6566], ["H", "1a", 0.1005, 0.3716, 0.4418], ["H", "1a", 0.1225, 0.6644, 0.1484], ["H", "1a", 0.1456, 0.1518, 0.4725], ["H", "1a", 0.1353, 0.3781, 0.1992], ["H", "1a", 0.1851, 0.0226, 0.8881], ["H", "1a", 0.186, 0.7968, 0.9971], ["H", "1a", 0.1856, 0.5399, 0.8925], ["H", "1a", 0.2222, 0.9177, 0.7618], ["H", "1a", 0.2106, 0.2276, 0.2799], ["H", "1a", 0.2643, 0.5295, 0.7616], ["H", "1a", 0.2907, 0.0418, 0.662], ["H", "1a", 0.2786, 0.5383, 0.6032], ["H", "1a", 0.3435, 0.3212, 0.6134], ["H", "1a", 0.3626, 0.5227, 0.0484], ["H", "1a", 0.269, 0.7, 0.4686], ["H", "1a", 0.2856, 0.8623, 0.3787], ["H", "1a", 0.3798, 0.182, 0.0152], ["H", "1a", 0.3782, 0.4085, 0.8973], ["H", "1a", 0.3698, 0.9672, 0.4918], ["H", "1a", 0.5596, 0.5158, 0.1744], ["H", "1a", 0.5332, 0.5535, 0.4034], ["H", "1a", 0.5352, 0.7071, 0.3105], ["H", "1a", 0.6405, 0.3496, 0.2452], ["H", "1a", 0.5805, 0.8875, 0.737], ["H", "1a", 0.6053, 0.9038, 0.9723], ["H", "1a", 0.5941, 0.0888, 0.8383], ["H", "1a", 0.6917, 0.358, 0.1321], ["H", "1a", 0.6523, 0.7475, 0.8727], ["H", "1a", 0.6265, 0.296, 0.5218], ["H", "1a", 0.6468, 0.0412, 0.6145], ["H", "1a", 0.6643, 0.1722, 0.3922], ["H", "1a", 0.6728, 0.6991, 0.7028], ["H", "1a", 0.6585, 0.7177, 0.561], ["H", "1a", 0.7406, 0.2901, 0.923], ["H", "1a", 0.7541, 0.133, 0.0415], ["H", "1a", 0.7145, 0.8989, 0.0863], ["H", "1a", 0.7382, 0.3426, 0.8082], ["H", "1a", 0.7852, 0.4162, 0.6288], ["H", "1a", 0.8279, 0.0654, 0.3388], ["H", "1a", 0.8136, 0.7194, 0.3713], ["H", "1a", 0.8952, 0.7023, 0.8428], ["H", "1a", 0.8715, 0.6675, 0.0013], ["H", "1a", 0.8955, 0.5227, 0.529], ["H", "1a", 0.9398, 0.8538, 0.5253], ["H", "1a", 0.9394, 0.7998, 0.1623], ["H", "1a", 0.9518, 0.1129, 0.1954], ["O", "1a", 0.5022, 0.9708, 0.2032]], "relaxed_in": "r²SCAN+rVV10", "starting_structure": "a measured one from the Crystallography Open Database"}, "values": {"filled_shells": {"C 2p": {"electrons_per_atom": 3.0, "centre_eV": -4.27, "lower_mark_eV": -8.1, "upper_mark_eV": -1.6}, "H 1s": {"electrons_per_atom": 0.7, "centre_eV": -4.62, "lower_mark_eV": -9.4, "upper_mark_eV": -2.0}, "O 2p": {"electrons_per_atom": 4.6, "centre_eV": -3.45, "lower_mark_eV": -6.7, "upper_mark_eV": -0.2}}, "shares_within_0.3_eV_of_the_valence_band_top_percent": {"C 2p": 62, "O 2p": 29, "H 1s": 6, "the rest": 3}, "shares_within_0.3_eV_of_the_conduction_band_bottom_percent": {"C 2p": 58, "O 2p": 28, "H 1s": 7, "the rest": 8}, "shares_of_the_highest_filled_state_percent": {"C 2p": 91, "H 1s": 7, "the rest": 2}, "shares_of_the_lowest_empty_state_percent": {"C 2p": 57, "O 2p": 27, "H 1s": 9, "the rest": 8}}, "ground_state": {"method": "r²SCAN+rVV10", "program": "our DFT code", "energy_above_hull_meV_per_atom": 82, "magnetic_order": "none"}, "notes_on_the_results": {"notes": ["The remaining notes are on the crystal's structure and ground state.", "Its volume ends 7% smaller than in the measured structure from which it began. The calculation leaves out thermal and zero-point expansion."]}, "run_times": {"this_property": ["Our DFT code, r²SCAN+rVV10 single point with density of states (79 atoms, 60 k-points, 360-point k-mesh for the density of states): 4.7 min on 16 vCPUs (AMD EPYC)."]}}